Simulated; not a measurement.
{"material": "amorphous Si₅₈H₄₂ at 1.923 g/cm³", "family": "covalent amorphous films", "design": {"base": "Si", "second": "H", "second_percent": 42, "third": null, "third_percent": 0, "fourth": null, "fourth_percent": 0, "packing": 92}, "nominal_atomic_percent": {"H": 42.0, "Si": 58.0}, "method": "One cell of this glass, which learned potentials quenched from the melt and DFT then relaxed. One cell's values scatter about the glass's. Springs hindered gas molecules from forming while it was hot, and where there is Si they also hinder any O from bonding to C or H. The density is an input. So fast a quench leaves far more dangling bonds than a real film has, and the composition may really crystallise or unmix. VASP then calculated the cells in r²SCAN+rVV10 at one k-point, without spin. A cell counts as relaxed if no force is over 0.15 eV/Å. A learned potential proposes how the ions follow a strain or a field, and directions in which it slides are pinned. That can leave one cell's modulus a fifth too high. The moduli are Voigt's averages, an upper bound. Neighbours are counted within 0.4 Å of the sum of their covalent radii but not across four-membered rings, and their means are over the atoms other than hydrogen. The mean bond length averages each kind of bond's median, and leaves out bonds to hydrogen. The formation energy is from the elements' crystals and molecules, whose runs had their own cutoff and k-meshes, with no correction. The electrons' responses are plain r²SCAN's. The spectrum is of independent electrons on a finer mesh, with the empty bands raised by HSE06's shift. The index is at 633 nm, from ε∞ in a finite field, with that spectrum's dispersion. A defect's absorption can pull a cell's index below √ε∞.", "check_against_measurements": {"summary": "Against measurements on deposited films, at their measured densities, this method's mean error, and its root-mean-square error in a change, were: Young's modulus 15% high and 31% (9 cases, and 4 with no value); index 31% high and 76% (10 cases, and 7 with no value); dielectric constant κ 4% low and 23% (13 cases, and 1 with no value). Over amorphous materials of all sorts, they were 1% high and 2% for 50 bond lengths, and 1% high and 13% for 53 coordination numbers. The index did no better than predicting no change. No formation energy or thermal conductivity was compared.", "properties": {"Young's modulus": {"bar": "missed, with an error in a change of 31%, against a bar of 22% and 143% for predicting no change", "least_change_taken_as_resolved": "37%"}, "dielectric constant κ": {"bar": "missed, with an error in a change of 23%, against a bar of 15% and 40% for predicting no change", "least_change_taken_as_resolved": "27%"}, "mean bond length": {"bar": "missed, with an error in a change of 2.7% among films, against a bar of 2% and 22% for predicting no change", "least_change_taken_as_resolved": "4%"}, "mean coordination number": {"bar": "missed, with an error in a change of 13% (15% among films), against a bar of 10% and 69% for predicting no change", "least_change_taken_as_resolved": "17%"}}, "failed": {"refractive index": "an error in a change of 76%, against a bar of 3.5% and 18% for predicting no change"}}, "atoms_in_the_cell": {"H": 60, "Si": 83}, "density_g_per_cm3": 1.923, "youngs_modulus_gpa": 59.152, "mean_coordination": 4.012, "mean_bond_length_angstrom": 2.339, "formation_energy_ev_per_atom": 0.199, "pressure_gpa": 2.147, "static_dielectric_constant": 10.186, "refractive_index": 3.308, "bulk_modulus_gpa": 45.274, "shear_modulus_gpa": 23.066, "electronic_dielectric_constant": 8.605, "hse06_gap_between_levels_at_gamma_ev": 0.856, "failures": [], "structure_from_the_learned_potential": {"cubic_cell_side_angstrom": 12.735, "positions_angstrom": {"H": [[2.687, 3.692, 11.407], [10.909, 7.435, 9.877], [11.784, 10.822, 1.304], [5.108, 4.325, 11.436], [0.883, 7.032, 10.204], [5.152, 6.73, 9.723], [4.181, 11.384, 6.103], [1.063, 9.568, 10.194], [2.505, 1.688, 9.37], [2.699, 8.06, 11.398], [10.235, 7.803, 6.67], [9.94, 8.876, 1.938], [10.554, 1.529, 2.235], [11.932, 8.623, 1.168], [9.659, 0.256, 3.673], [7.867, 11.993, 7.449], [5.697, 7.532, 12.104], [1.28, 6.709, 6.4], [0.921, 7.227, 1.758], [0.978, 2.24, 8.069], [8.589, 12.387, 2.419], [0.202, 12.225, 7.153], [8.097, 11.31, 9.55], [5.978, 10.537, 7.524], [9.914, 10.42, 3.747], [1.799, 11.088, 1.311], [7.273, 10.497, 3.504], [0.578, 7.214, 12.553], [4.522, 5.878, 0.138], [5.05, 8.707, 7.562], [11.59, 12.636, 3.772], [11.907, 5.903, 7.173], [10.849, 8.185, 4.128], [1.945, 8.994, 2.837], [4.561, 2.604, 9.963], [3.127, 4.041, 8.952], [2.229, 4.606, 4.85], [11.411, 10.948, 5.433], [9.104, 1.148, 9.195], [1.614, 5.59, 12.423], [1.376, 0.383, 0.805], [5.34, 10.432, 5.039], [0.33, 3.723, 9.851], [6.298, 12.031, 5.684], [10.201, 5.4, 8.67], [7.39, 9.105, 8.019], [4.997, 2.123, 0.43], [10.166, 3.003, 4.06], [3.128, 6.383, 9.816], [8.508, 7.524, 9.375], [1.495, 5.597, 8.302], [9.725, 0.759, 11.443], [5.021, 9.157, 9.535], [9.769, 9.874, 8.6], [4.089, 12.429, 3.713], [7.178, 6.193, 10.821], [3.613, 10.598, 2.335], [8.407, 11.524, 5.063], [9.634, 9.986, 6.119], [4.287, 8.489, 0.523]], "Si": [[12.064, 2.907, 10.605], [6.721, 1.222, 3.95], [8.999, 11.858, 1.103], [1.525, 11.64, 4.633], [8.969, 9.994, 4.793], [1.786, 0.535, 9.973], [4.846, 4.914, 1.226], [11.623, 12.457, 7.822], [12.369, 8.345, 12.518], [12.692, 10.201, 5.545], [2.681, 11.495, 8.676], [8.994, 7.009, 6.402], [0.574, 10.159, 11.467], [6.823, 3.795, 0.956], [3.673, 1.569, 6.653], [4.308, 5.96, 6.778], [8.622, 8.878, 11.729], [6.406, 11.899, 7.154], [4.299, 9.838, 12.632], [8.101, 5.765, 0.8], [7.666, 7.656, 8.163], [3.831, 8.295, 6.813], [8.923, 6.278, 2.984], [12.232, 0.736, 9.843], [2.994, 3.657, 1.8], [11.109, 10.445, 8.899], [10.018, 5.533, 12.242], [5.658, 11.251, 1.137], [9.084, 2.018, 7.972], [7.826, 4.677, 4.388], [12.709, 2.962, 0.12], [2.768, 10.081, 3.425], [5.498, 2.516, 5.493], [4.612, 5.983, 3.224], [9.191, 4.283, 8.58], [5.825, 6.29, 8.48], [1.913, 4.145, 12.591], [2.266, 7.55, 10.078], [12.279, 8.127, 4.555], [9.199, 2.043, 11.992], [11.23, 5.523, 3.022], [8.825, 9.532, 1.204], [7.549, 10.756, 10.811], [11.05, 3.989, 4.766], [11.124, 4.288, 1.113], [7.178, 12.37, 12.495], [9.302, 4.725, 6.165], [2.25, 9.176, 8.372], [9.682, 2.518, 1.544], [2.358, 5.245, 3.511], [3.082, 0.27, 11.896], [3.808, 1.527, 1.116], [5.287, 0.856, 8.281], [6.877, 4.303, 8.879], [0.145, 0.632, 3.67], [5.836, 7.951, 3.629], [5.522, 4.828, 5.007], [0.078, 0.932, 1.28], [7.773, 2.931, 2.843], [6.811, 2.453, 7.485], [4.422, 9.295, 4.824], [2.959, 12.153, 6.419], [11.242, 12.012, 0.578], [6.928, 1.992, 12.117], [0.019, 9.187, 7.686], [2.536, 4.7, 7.755], [8.047, 7.869, 4.46], [1.616, 2.75, 6.829], [2.322, 10.971, 12.665], [6.812, 9.649, 2.332], [10.501, 1.136, 6.389], [5.336, 10.18, 10.563], [0.529, 6.66, 3.059], [5.728, 3.27, 10.6], [5.009, 0.169, 2.645], [7.114, 7.137, 11.967], [11.556, 11.559, 11.006], [12.591, 7.1, 6.616], [10.555, 7.616, 11.312], [4.47, 12.274, 10.059], [9.964, 3.795, 10.744], [8.82, 0.384, 4.865], [12.471, 2.261, 5.382]]}}, "structure_relaxed_by_dft": {"cubic_cell_side_angstrom": 12.735, "positions_angstrom": {"H": [[2.704, 3.617, 11.458], [10.923, 7.442, 9.913], [11.835, 10.814, 1.348], [5.092, 4.322, 11.426], [0.913, 7.072, 10.228], [5.148, 6.771, 9.703], [4.15, 11.368, 6.076], [1.12, 9.617, 10.224], [2.505, 1.663, 9.31], [2.755, 8.091, 11.444], [10.236, 7.614, 6.615], [9.935, 8.892, 1.95], [10.552, 1.524, 2.214], [11.986, 8.662, 1.206], [9.688, 0.275, 3.637], [7.797, 11.992, 7.417], [5.724, 7.551, 12.014], [1.309, 6.75, 6.445], [0.755, 7.039, 1.755], [0.941, 2.188, 8.067], [8.584, 12.363, 2.428], [0.225, 12.227, 7.168], [8.178, 11.324, 9.529], [5.861, 10.57, 7.531], [10.006, 10.392, 3.801], [1.869, 11.134, 1.312], [7.217, 10.542, 3.531], [0.67, 7.274, 12.577], [4.486, 5.848, 0.04], [5.04, 8.706, 7.57], [11.555, 12.531, 3.777], [11.924, 5.852, 7.164], [10.843, 8.176, 4.135], [1.898, 8.979, 2.786], [4.492, 2.597, 9.978], [3.157, 3.966, 8.919], [2.33, 4.639, 4.884], [11.422, 10.906, 5.521], [8.992, 0.995, 9.073], [1.584, 5.57, 12.35], [1.4, 0.404, 0.894], [5.274, 10.435, 5.023], [0.444, 3.709, 9.934], [6.222, 12.015, 5.653], [10.176, 5.367, 8.478], [7.328, 9.137, 7.746], [5.061, 2.143, 0.471], [10.073, 2.829, 4.11], [3.166, 6.379, 9.848], [8.438, 7.765, 9.35], [1.525, 5.6, 8.36], [9.839, 0.834, 11.452], [5.073, 9.158, 9.522], [9.785, 9.843, 8.632], [4.067, 12.393, 3.713], [7.245, 6.184, 10.758], [3.642, 10.552, 2.344], [8.386, 11.508, 5.026], [9.593, 10.019, 6.194], [4.365, 8.51, 0.502]], "Si": [[12.107, 2.945, 10.652], [6.705, 1.236, 3.917], [9.015, 11.883, 1.098], [1.508, 11.621, 4.624], [9.022, 9.96, 4.82], [1.768, 0.546, 9.973], [4.843, 4.925, 1.154], [11.64, 12.461, 7.845], [12.433, 8.387, 12.554], [12.713, 10.169, 5.596], [2.715, 11.526, 8.674], [8.949, 6.862, 6.418], [0.628, 10.202, 11.494], [6.811, 3.781, 0.887], [3.624, 1.583, 6.61], [4.305, 5.946, 6.779], [8.652, 8.88, 11.734], [6.326, 11.92, 7.133], [4.352, 9.857, 12.595], [8.094, 5.773, 0.771], [7.635, 7.723, 8.096], [3.81, 8.282, 6.834], [8.895, 6.316, 2.94], [12.213, 0.779, 9.865], [3.007, 3.689, 1.81], [11.118, 10.441, 8.923], [10.082, 5.589, 12.342], [5.686, 11.285, 1.116], [9.028, 2.057, 7.987], [7.775, 4.722, 4.296], [12.706, 2.955, 0.178], [2.739, 10.045, 3.396], [5.454, 2.532, 5.445], [4.63, 6.029, 3.137], [9.217, 4.234, 8.757], [5.842, 6.305, 8.478], [1.904, 4.139, 12.599], [2.317, 7.558, 10.128], [12.271, 8.099, 4.589], [9.245, 2.09, 11.992], [11.159, 5.455, 3.159], [8.821, 9.55, 1.214], [7.613, 10.774, 10.79], [10.844, 3.903, 4.85], [11.15, 4.302, 1.197], [7.211, 12.406, 12.468], [9.032, 4.534, 6.207], [2.276, 9.187, 8.42], [9.682, 2.531, 1.537], [2.386, 5.253, 3.526], [3.141, 0.309, 11.859], [3.834, 1.568, 1.115], [5.28, 0.951, 8.24], [6.902, 4.32, 8.871], [0.081, 0.594, 3.703], [5.829, 7.986, 3.64], [5.483, 4.848, 4.943], [0.078, 0.927, 1.323], [7.752, 2.95, 2.794], [6.815, 2.553, 7.399], [4.368, 9.276, 4.84], [2.942, 12.16, 6.392], [11.273, 11.989, 0.607], [6.969, 2.011, 12.015], [0.037, 9.163, 7.743], [2.526, 4.682, 7.766], [8.027, 7.823, 4.498], [1.56, 2.752, 6.832], [2.391, 11.013, 12.663], [6.814, 9.688, 2.345], [10.463, 1.117, 6.433], [5.393, 10.206, 10.527], [0.474, 6.577, 3.128], [5.688, 3.275, 10.551], [4.982, 0.152, 2.645], [7.137, 7.132, 11.908], [11.59, 11.583, 11.025], [12.593, 7.079, 6.649], [10.611, 7.647, 11.36], [4.537, 12.316, 10.012], [10.039, 3.887, 10.834], [8.827, 0.355, 4.824], [12.399, 2.26, 5.395]]}}, "run_times": ["melt and quenches on learned NEPs in LAMMPS, and an anneal on PET-MAD-S 1.6, 6 runs (142 to 143 atoms): 3,624 to 8,101 s each on 4 vCPUs (AMD EPYC, Intel Xeon).", "r²SCAN+rVV10 relaxation in VASP, 6 runs (142 to 143 atoms): 265 to 780 s each on 16 vCPUs (AMD EPYC).", "r²SCAN response to a field in VASP, 4 runs (143 atoms): 1,009 to 1,732 s each on 16 vCPUs (AMD EPYC).", "r²SCAN+rVV10 force constants in VASP, 4 runs (143 atoms): 663 to 793 s each on 16 vCPUs (AMD EPYC).", "r²SCAN+rVV10 elastic constants in VASP, 6 runs (142 to 143 atoms): 803 to 2,490 s each on 16 vCPUs (AMD EPYC).", "HSE06 levels in VASP, 4 runs (143 atoms): 71 to 107 s each on 16 vCPUs (AMD EPYC).", "r²SCAN optical spectrum in VASP, 4 runs (143 atoms): 294 to 443 s each on 16 vCPUs (AMD EPYC, Intel Xeon)."]}